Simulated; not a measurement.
{"formula": "RhSeBr", "space_group": "C2/m", "property": "refractive index and optical absorption", "method": {"name": "r²SCAN+rVV10 by independent particles, moved to HSE06's gap, without excitons, local fields, phonons or spin–orbit coupling", "program": "dft", "known_error": "In our tests on 54 crystals with direct gaps over 1.2 eV, it missed the refractive index measured below the gap by 3% on average, while Abbe numbers were about a quarter too high, and absorption near the edge was often only half the measured."}, "notes": ["Local fields would lower the index and the absorption most for light polarised perpendicular to its layers. In our tests on four layered semiconductors, that index less the one within the layers was 0.2 to 0.6 too high, so a large birefringence may be half the real one, and a small one many times too small or of the wrong sign.", "The onsets share the error of HSE06's gap. In our tests on 13 compounds of Ru, Rh or Os without moments, to which it gave under 2.3 eV, HSE06's gap was always wider than the measured one, by 0.35 eV on average.", "Coordinates of k are in the reciprocal axes of the conventional cell."], "caution": "Some of these results are doubtful; see the notes after them.", "structure": {"cell": {"a": 13.191, "b": 3.562, "c": 6.516, "beta": 118.03}, "sites": [["Rh", "4i", 0.2484, 0, 0.2381], ["Se", "4i", 0.3576, 0, 0.0264], ["Br", "4i", 0.1234, 0, 0.4516]], "relaxed_in": "r²SCAN+rVV10", "starting_structure": "a calculated one, made by putting other elements into a structure from the Materials Project or the Crystallography Open Database and relaxing it with the learned potential PET-OMat"}, "values": {"refractive_index_at_long_wavelengths": 3.08, "electronic_permittivity": 9.49, "refractive_index_at_589_nm": 3.84, "refractive_index_at_589_nm_by_polarisation": {"perpendicular to the bc plane": 3.48, "along c": 4.01, "along b": 4.01}, "birefringence_at_long_wavelengths": 0.465, "birefringence_at_589_nm": 0.528, "abbe_number": null, "onset_of_direct_absorption_at_1_per_μm_eV": 1.99, "onset_above_band_gap_eV": 0.25, "onset_of_direct_absorption_at_10_per_μm_eV": 2.36, "direct_absorption_at_589_nm_per_μm": 4.2, "efficiency_of_an_ideal_solar_cell_0.5_μm_thick_by_direct_absorption_percent": 21.0}, "ground_state": {"method": "r²SCAN+rVV10", "program": "dft", "energy_above_hull_meV_per_atom": 0, "magnetic_order": "none"}, "notes_on_the_results": {"notes": ["Every transition is moved up by 0.86 eV, which makes the least direct gap 1.77 eV, as in HSE06. The band gap in HSE06 is 1.74 eV, and without phonons nothing is absorbed between the two.", "The transition across r²SCAN+rVV10's least direct gap, at the zone-boundary point k = (1, 0, −0.5), is forbidden or nearly so: its Kane energy 2|p|²/m is under 0.01 eV. The first transition at that point whose mean Kane energy is 1 eV or more lies 0.90 eV higher.", "Some polarisation reaches 1 per μm at 1.89 eV, and at 2.08 eV all of them do, a spread of 0.19 eV. The first polarisation lies along a and the last along b, 90° apart.", "Up to 9 eV, the mean ε₂, smoothed by 0.1 eV, has peaks of 13 at 3.6 eV, 7.9 at 5.6 eV and 4.4 at 8.1 eV.", "Light of 589 nm lies above the direct gap, so the index there is the real part of a complex one, which we haven't tested and which can change fast with the wavelength. The mean index rises by 0.5156 from 656 to 486 nm, for an Abbe number of 5.5, which doesn't count, since the crystal absorbs at or near those wavelengths.", "Sunlight (AM1.5G) offers 21.5 mA/cm² above the band gap of 1.74 eV, of which a film 500 nm thick on a mirror, with no reflection at its front, absorbs 16.0. With only the radiative loss of a perfect absorber with that gap, a film's efficiency would be 21.0%.", "The remaining notes are on the crystal's structure and ground state.", "In our tests on compounds of Rh, Ir, Pd, Pt or Au with oxygen or a halogen, so narrow a gap in r²SCAN+rVV10 was typically 45 to 65% narrower than HSE06's, which may itself be too wide."]}, "run_times": {"this_property": ["HSE06 single point with band energies (6 atoms, 135 k-points, bands at 9 k-points): 18 s on 16 vCPUs (AMD EPYC).", "r²SCAN+rVV10 single point with independent-particle optics (6 atoms, 240 k-points, 60-point k-mesh for the optics, 76 bands, k·p interpolation between the k-points): 31 s on 4 vCPUs (AMD EPYC).", "r²SCAN+rVV10 single point with independent-particle optics (6 atoms, 240 k-points, 1 k-point for the optics, 20 empty bands): 19 s on 4 vCPUs (AMD EPYC).", "Together these used 8.1 vCPU-minutes."]}}